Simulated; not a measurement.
{"formula": "Mn2GeTe4", "space_group": "Pnma", "property": "relaxed structure and formation energy", "method": {"name": "r²SCAN+rVV10", "program": "dft"}, "notes": ["A learned potential took the relaxation's first steps, and DFT finished it. No distortion of lower symmetry was looked for, except any that an order of spins or orbitals brings, so the crystal may be unstable against one.", "The values with spin–orbit coupling rest on a further run, with no atom moved and the spins started along c. All the others leave it out.", "The hull is built from a list of measured and predicted phases of these elements, in the same method. Most of those were relaxed by a learned potential and then loosely by DFT, which in a few left the potential's cell as it was.", "In our tests the cohesive energies of 22 transition metals missed by 0.4 eV per atom on average, and a compound carries its elements' errors in proportion.", "The states at the Fermi level are averaged over about 0.1 eV.", "A label such as Mn1 counts that element's sites, in the structure's order.", "Our list of phases has no other structure of this formula, so none was compared.", "A non-collinear magnetic order, of which none was calculated, may be lower.", "r²SCAN+rVV10 can give a metal moments that are too large, or that the real one lacks, and can choose the wrong order."], "caution": "Some of these results are doubtful; see the notes after them.", "values": {"formation_energy_eV_per_atom": -0.321, "energy_above_hull_meV_per_atom": 36, "cohesive_energy_eV_per_atom": 3.32, "band_gap_eV": 0.0, "states_at_fermi_level_per_eV_per_atom": 0.11, "unenhanced_sommerfeld_coefficient_mJ_per_K2_per_mol_of_atoms": 0.25, "density_g_per_cm3": 5.73, "volume_Å3_per_atom": 28.67, "magnetic_order": "ferrimagnetic", "kind_of_order_is_decided_in_this_method": false, "net_moment_μB_per_formula_unit": 0.01, "formation_energy_with_spin_orbit_eV_per_atom": -0.316, "band_gap_with_spin_orbit_eV": 0.0, "states_at_fermi_level_with_spin_orbit_per_eV_per_atom": 0.1, "dimensions_of_bonding": 3, "is_polar": false, "nearest_neighbours_Å": {"Ge–Te": 2.59, "Mn–Te": 2.8}, "neighbours": {"Mn1": "6 Te (2 at 2.84, 2 at 2.88 and 2 at 2.92 Å) [MnTe₆ octahedron, angles 83 to 97°]", "Mn2": "6 Te at 2.80 to 2.95 Å [MnTe₆ octahedron, angles 82 to 98°]", "Ge": "4 Te (1 at 2.59 and 3 at 2.61 Å) [GeTe₄ tetrahedron, angles 101 to 118°]", "Te1": "1 Ge at 2.61 Å and 3 Mn (1 at 2.80 and 2 at 2.88 Å)", "Te2": "1 Ge at 2.59 Å and 3 Mn (2 at 2.84 and 1 at 2.88 Å)", "Te3": "1 Ge at 2.61 Å and 3 Mn (1 at 2.90, 1 at 2.92 and 1 at 2.95 Å)"}, "shortest_distances_of_other_pairs_Å": {"Mn–Ge": 3.67}, "lowest_mixture_of_other_formulas": [{"formula": "MnTe2", "space_group": "P-3m1", "share_of_atoms": 0.429, "formation_energy_eV_per_atom": -0.41, "structure_is_by_analogy": true}, {"formula": "GeTe", "space_group": "R-3m", "share_of_atoms": 0.286, "formation_energy_eV_per_atom": -0.069, "structure_is_from": "Alexandria"}, {"formula": "MnTe", "space_group": "P4/nmm", "share_of_atoms": 0.286, "formation_energy_eV_per_atom": -0.568, "structure_is_from": "our own calculations"}], "energy_above_that_mixture_meV_per_atom": 36}, "structure": {"cell": {"a": 14.313, "b": 8.255, "c": 6.793}, "sites": [["Mn", "4a", 0, 0, 0], ["Mn", "4c", 0.2326, 0.25, 0.4991], ["Ge", "4c", 0.4149, 0.25, 0.0906], ["Te", "4c", 0.0794, 0.25, 0.2433], ["Te", "4c", 0.4073, 0.25, 0.7103], ["Te", "8d", 0.1692, -0.0056, 0.7595]], "relaxed_in": "r²SCAN+rVV10", "before_relaxation": {"source": "a calculated one from the Open Quantum Materials Database", "space_group": "Pnma", "cell": {"a": 13.869, "b": 8.06, "c": 7.069}, "sites": [["Mn", "4a", 0, 0, 0], ["Mn", "4c", 0.2366, 0.25, 0.4877], ["Ge", "4c", 0.4118, 0.25, 0.0848], ["Te", "4c", 0.0847, 0.25, 0.232], ["Te", "4c", 0.4094, 0.25, 0.6818], ["Te", "8d", 0.1698, 0.0101, 0.7734]]}}, "notes_on_the_results": {"notes": ["Another order lies about as low in the rougher runs, and the net moment is small, so the kind of order isn't decided.", "Through its 6 Te, Mn1 shares edges with 4 Mn and 2 Ge, and corners with 4 Mn (Mn–Te–Mn 126 to 132°) and 2 Ge. Through its 6 Te, Mn2 shares edges with 2 Mn and 1 Ge, and corners with 8 Mn (Mn–Te–Mn 126 to 133°) and 4 Ge. Through its 4 Te, Ge shares edges with 3 Mn, and corners with 6 Mn.", "The formation energy is relative to antiferromagnetic δ-Mn (lower in r²SCAN+rVV10 than its usual form), diamond Ge and trigonal Te.", "The MnTe₂ in the mixture lies 5 meV per atom below a measured form, which is in space group Pa-3 (COD 1011352).", "The MnTe in the mixture lies 12 meV per atom below its usual form, which is in space group P6_3/mmc (COD 1537607).", "Its opposed Mn moments are equal, as in an antiferromagnet, and it counts as ferrimagnetic only because no symmetry relates their sites."], "on_the_method": {"known_error": "On compounds with a large volume per atom in our tests, it missed measured formation enthalpies by 0.06 eV per atom and volumes by 1.7% on average. Its competing phases and elements may have used any of our builds. Put on one zero, their energies agreed within 0.13 meV per atom in nine of ten, but about one magnetic run in fifty ended in another state."}}, "run_times": {"relaxation_and_ground_state": ["The learned potential PET-OMat, first guess at the structure, which DFT may not use (28 atoms): 10 s on 4 vCPUs (Intel Xeon).", "r²SCAN+rVV10 single point, 31 runs (spin-polarised): from 9 s (28 atoms, 18 k-points) to 1.8 min (56 atoms, 24 k-points, light settings) on 16 vCPUs, summing to 29 min.", "r²SCAN+rVV10 relaxation, 3 runs (28 atoms, 48 k-points, spin-polarised): from 93 s (4 steps) to 2.0 min (9 steps) on 16 vCPUs (Intel Xeon), summing to 5.6 min.", "r²SCAN+rVV10 single point with band energies (28 atoms, 120 k-points, bands at 86 k-points, spin-polarised): 65 s on 16 vCPUs (AMD EPYC).", "r²SCAN+rVV10 single point with density of states (28 atoms, 30 k-points, 240-point k-mesh for the density of states, spin-polarised): 69 s on 16 vCPUs (Intel Xeon).", "r²SCAN+rVV10+SOC single point with density of states (28 atoms, 30 k-points, 240-point k-mesh for the density of states): 4.8 min on 16 vCPUs (Intel Xeon).", "Together these used 11 vCPU-hours."]}}